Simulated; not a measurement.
{"formula": "Ca3Ni8Cu", "space_group": "R3m", "property": "Bader charges", "method": {"name": "r²SCAN, with Bader's analysis of the density", "program": "our DFT code", "known_error": "In our tests on over 100 crystals, our DFT code's and VASP's mean charges of an element differed by 0.01 e in the median, and by about 0.3 e at most, in perchlorates, where our DFT code's match a calculation with all the electrons."}, "notes": ["Sites are numbered by element in the order of the structure's list, and are given only where an element's atoms differ by 0.05 e or more.", "A Bader charge is not an oxidation state: in a salt it's usually smaller, and in an alloy it also counts how the atoms share the space.", "Our own script averages the atoms' charges, and gives any maximum of the density on a bond between two like atoms of a non-metal or metalloid to those atoms.", "Electrons between the atoms, as in an electride, count as an atom's unless the density has a maximum there."], "caution": "The crystal's structure or ground state is in some doubt; see the notes after the results.", "structure": {"cell": {"a": 4.925, "c": 24.146}, "sites": [["Ca", "3a", 0, 0, 0], ["Ca", "3a", 0, 0, 0.1285], ["Ca", "3a", 0, 0, 0.5113], ["Ni", "3a", 0, 0, 0.316], ["Ni", "3a", 0, 0, 0.8167], ["Ni", "9b", 0.1661, 0.8339, 0.9025], ["Ni", "9b", 0.1692, 0.8308, 0.3969], ["Cu", "3a", 0, 0, 0.6337]], "relaxed_in": "r²SCAN", "starting_structure": "a calculated one from the Alexandria database"}, "values": {"mean_charges_e": {"Ca": 1.26, "Ni": -0.46, "Cu": -0.08}, "charges_of_unlike_sites_e": {"Ni1": -0.32, "Ni2": -0.6, "Ni3": -0.44, "Ni4": -0.49}, "mean_basin_volumes_Å3": {"Ca": 12.0, "Ni": 14.8, "Cu": 14.8}}, "ground_state": {"method": "r²SCAN", "program": "our DFT code", "energy_above_hull_meV_per_atom": 67, "magnetic_order": "ferromagnetic", "kind_of_order_is_decided_in_this_method": false}, "notes_on_the_results": {"notes": ["The remaining notes are on the crystal's structure and ground state.", "Another structure of this formula, one from OQMD in space group R-3m, lies 65 meV per atom below the crystal.", "The magnetic order is undecided, since the lowest states are too close to rank with confidence. DFT often gives a metal weak moments that the real one lacks, so this one's may not be real."]}, "run_times": {"this_property": ["Our DFT code, r²SCAN single point with Bader charges (12 atoms, 512 k-points, spin-polarised): 1.7 min on 16 vCPUs (Intel Xeon)."]}}